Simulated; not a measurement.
{"formula": "RbLiZnCl4", "space_group": "P2_1/m", "property": "refractive index and optical absorption", "method": {"name": "r²SCAN+rVV10 by independent particles, moved to HSE06's gap, without excitons, local fields, phonons or spin–orbit coupling", "program": "dft", "known_error": "In our tests on 54 crystals with direct gaps over 1.2 eV, it missed the refractive index measured below the gap by 3% on average, while Abbe numbers were about a quarter too high, and absorption near the edge was often only half the measured."}, "notes": ["The onsets rest on HSE06's gap, which is too narrow in such halides, and leave out excitons, which lower a real edge and so take back part of that error. In our tests on five, that gap lay from 1.5 eV under the measured edge of absorption to 0.3 above it.", "The remaining notes are on the crystal's structure and ground state.", "The gap of a halide in r²SCAN+rVV10 is typically 25 to 35% too narrow, by our tests."], "caution": "The crystal's structure or ground state is in some doubt; see the notes after the results.", "structure": {"cell": {"a": 5.914, "b": 6.899, "c": 9.285, "beta": 114.48}, "sites": [["Rb", "2e", 0.1392, 0.25, 0.4139], ["Li", "2e", 0.3742, 0.25, 1.006], ["Zn", "2e", 0.676, 0.25, 0.809], ["Cl", "2e", 0.0041, 0.25, 0.0411], ["Cl", "2e", 0.7527, 0.25, 0.5931], ["Cl", "4f", 0.4024, 0.0056, 0.7954]], "relaxed_in": "r²SCAN+rVV10", "starting_structure": "a calculated one from the Alexandria database"}, "values": {"refractive_index_at_long_wavelengths": 1.67, "electronic_permittivity": 2.8, "refractive_index_at_589_nm": 1.69, "refractive_index_at_589_nm_by_polarisation": {"along b": 1.68, "at 8° from a": 1.7, "nearly perpendicular to the ab plane": 1.7}, "birefringence_at_long_wavelengths": 0.024, "birefringence_at_589_nm": 0.025, "abbe_number": 48, "onset_of_direct_absorption_at_1_per_μm_eV": 5.97, "onset_above_band_gap_eV": 0.15, "onset_of_direct_absorption_at_10_per_μm_eV": 6.73, "direct_absorption_at_589_nm_per_μm": 0, "efficiency_of_an_ideal_solar_cell_0.5_μm_thick_by_direct_absorption_percent": 0.0}, "ground_state": {"method": "r²SCAN+rVV10", "program": "dft", "energy_above_hull_meV_per_atom": 26, "magnetic_order": "none"}, "notes_on_the_results": {"notes": ["Every transition is moved up by 0.85 eV, which makes the least direct gap 5.82 eV, as in HSE06. That is also its band gap.", "The transition across r²SCAN+rVV10's least direct gap, at Γ, is allowed: its Kane energy 2|p|²/m is 1.33 eV, as a mean over polarisations.", "Some polarisation reaches 1 per μm at 5.84 eV, and at 6.34 eV all of them do, a spread of 0.51 eV. The first polarisation lies along b and the last at 26° from a, 90° apart.", "Up to 13 eV, the mean ε₂, smoothed by 0.1 eV, has peaks of 2.1 at 7.7 eV and 4.5 at 10.1 eV.", "The remaining notes are on the crystal's structure and ground state.", "The crystal's relaxation moved far from the starting structure."]}, "run_times": {"this_property": ["HSE06 single point with band energies (14 atoms, 16 k-points, bands at 2 k-points): 20 s on 16 vCPUs (Intel Xeon).", "r²SCAN+rVV10 single point with independent-particle optics (14 atoms, 48 k-points, 24-point k-mesh for the optics, 116 bands, k·p interpolation between the k-points): 60 s on 4 vCPUs (Intel Xeon).", "r²SCAN+rVV10 single point with independent-particle optics (14 atoms, 48 k-points, 1 k-point for the optics, 36 empty bands): 30 s on 4 vCPUs (Intel Xeon).", "Together these used 11 vCPU-minutes."]}}